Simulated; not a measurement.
{"series": "Ions by the loss of OMe from Ir(OMe)ₙ, in the gas", "what_changes": "the number of OMe ligands, n", "about": "These values are gathered from the members' own records, and the series may have further members that aren't given here. A pair of members is compared in the methods that have both. The methods disagree on it if two put it in opposite orders, each by more than any stated margin, and it's otherwise too close to tell if one is within that margin. Signs are counted likewise. A percentage is null where the mean size is within the margin. Agreement between methods doesn't show that they're right.", "quantities": [{"quantity": "the threshold at 0 K of dissociative attachment, with the electron on what is lost, in eV", "methods_and_checks": ["A threshold is the least energy that an electron has to bring for the parts at rest, with no barrier or resonance calculated, and a negative one means that the step gives out energy. Single points in PySCF, in a triple-zeta basis with diffuse functions (quadruple zeta for CCSD(T)), on ωB97X-D3(BJ) structures, with a shared spin–orbit shift and, unless the value is vertical, zero-point energy. A member may never have been made. Each ion has the lowest form that any start reached. Other isomers weren't searched for, and may lie lower. Thresholds of attachment aren't checked against measurements."], "members": [{"member": "e⁻ + Ir(OMe) → Ir + OCH3⁻", "ωB97M-V": 1.33, "PBE0-D3(BJ)": 1.29, "r²SCAN-D4": 1.59, "B2GP-PLYP-D3(BJ)": 1.36, "CCSD(T)": 1.36}, {"member": "e⁻ + Ir(OMe)2 → Ir(OMe) + OCH3⁻", "note": "The quartet of Ir(OMe)2 lies too close to its doublet to be sure of its spin.", "ωB97M-V": 2.0, "PBE0-D3(BJ)": 2.11, "r²SCAN-D4": 2.22, "B2GP-PLYP-D3(BJ)": 2.22, "CCSD(T)": 2.19}, {"member": "e⁻ + Ir(OMe)3 → Ir(OMe)2 + OCH3⁻", "note": "The quartet of Ir(OMe)2 lies too close to its doublet to be sure of its spin.", "ωB97M-V": 1.21, "PBE0-D3(BJ)": 1.32, "r²SCAN-D4": 1.42, "B2GP-PLYP-D3(BJ)": 1.33, "CCSD(T)": 1.26}], "agreement": {"margin": 0.05, "all methods": {"on_each_member's_sign": {"agree": 3, "disagree": 0}, "on_each_pair's_order": {"agree": 2, "disagree": 0, "too_close_to_tell": 1}}, "PBE0-D3(BJ) against ωB97M-V": {"on_each_member's_sign": {"agree": 3, "disagree": 0}, "on_each_pair's_order": {"agree": 2, "disagree": 0, "too_close_to_tell": 1}, "mean_difference": 0.06, "mean_absolute_difference_as_percent_of_the_mean_size": 5.7, "mean_absolute_difference_in_changes_between_members_as_percent_of_their_mean_size": 19.0}, "r²SCAN-D4 against ωB97M-V": {"on_each_member's_sign": {"agree": 3, "disagree": 0}, "on_each_pair's_order": {"agree": 3, "disagree": 0}, "mean_difference": 0.23, "mean_absolute_difference_as_percent_of_the_mean_size": 15.2, "mean_absolute_difference_in_changes_between_members_as_percent_of_their_mean_size": 6.3}, "B2GP-PLYP-D3(BJ) against ωB97M-V": {"on_each_member's_sign": {"agree": 3, "disagree": 0}, "on_each_pair's_order": {"agree": 2, "disagree": 0, "too_close_to_tell": 1}, "mean_difference": 0.123, "mean_absolute_difference_as_percent_of_the_mean_size": 8.1, "mean_absolute_difference_in_changes_between_members_as_percent_of_their_mean_size": 24.1}, "CCSD(T) against ωB97M-V": {"on_each_member's_sign": {"agree": 3, "disagree": 0}, "on_each_pair's_order": {"agree": 3, "disagree": 0}, "mean_difference": 0.09, "mean_absolute_difference_as_percent_of_the_mean_size": 5.9, "mean_absolute_difference_in_changes_between_members_as_percent_of_their_mean_size": 20.3}}}, {"quantity": "the threshold at 0 K of dissociative ionisation, in eV", "methods_and_checks": ["A threshold is the least energy that an electron has to bring for the parts at rest, with no barrier or resonance calculated, and a negative one means that the step gives out energy. Single points in PySCF, in a triple-zeta basis with diffuse functions (quadruple zeta for CCSD(T)), on ωB97X-D3(BJ) structures, with a shared spin–orbit shift and, unless the value is vertical, zero-point energy. A member may never have been made. Each ion has the lowest form that any start reached. Other isomers weren't searched for, and may lie lower. The check that follows covers only the members that are marked as within it. On 16 measured thresholds of dissociative ionisation (of halomethanes, three hydrides and three carbonyls), ωB97M-V is off by a mean of 0.25 eV (2.1%), which passes the limit of 3% that was set beforehand, as do its trends."], "members": [{"member": "e⁻ + Ir(OMe) → Ir⁺ + OCH3 + 2 e⁻", "note": "The methods disagree on the spin of Ir⁺: the triplet is lower in ωB97M-V, by up to 0.13 eV. The relaxed Ir⁺ is taken as the quintet in every method.", "ωB97M-V": 11.65, "PBE0-D3(BJ)": 11.53, "r²SCAN-D4": 11.81, "B2GP-PLYP-D3(BJ)": 11.67, "CCSD(T)": 11.57}, {"member": "e⁻ + Ir(OMe)2 → Ir(OMe)⁺ + OCH3 + 2 e⁻", "note": "ωB97M-V is 0.36 eV from CCSD(T) for this value, so the main value is unsure. The quartet of Ir(OMe)2 lies too close to its doublet to be sure of its spin.", "ωB97M-V": 11.71, "PBE0-D3(BJ)": 11.65, "r²SCAN-D4": 11.83, "B2GP-PLYP-D3(BJ)": 11.97, "CCSD(T)": 12.07}, {"member": "e⁻ + Ir(OMe)3 → Ir(OMe)2⁺ + OCH3 + 2 e⁻", "ωB97M-V": 10.14, "PBE0-D3(BJ)": 10.05, "r²SCAN-D4": 10.05, "B2GP-PLYP-D3(BJ)": 9.96, "CCSD(T)": 10.08}], "agreement": {"margin": 0.05, "all methods": {"on_each_member's_sign": {"agree": 3, "disagree": 0}, "on_each_pair's_order": {"agree": 2, "disagree": 0, "too_close_to_tell": 1}}, "PBE0-D3(BJ) against ωB97M-V": {"on_each_member's_sign": {"agree": 3, "disagree": 0}, "on_each_pair's_order": {"agree": 3, "disagree": 0}, "mean_difference": -0.09, "mean_absolute_difference_as_percent_of_the_mean_size": 0.8, "mean_absolute_difference_in_changes_between_members_as_percent_of_their_mean_size": 3.8}, "r²SCAN-D4 against ωB97M-V": {"on_each_member's_sign": {"agree": 3, "disagree": 0}, "on_each_pair's_order": {"agree": 2, "disagree": 0, "too_close_to_tell": 1}, "mean_difference": 0.0633, "mean_absolute_difference_as_percent_of_the_mean_size": 1.1, "mean_absolute_difference_in_changes_between_members_as_percent_of_their_mean_size": 15.9}, "B2GP-PLYP-D3(BJ) against ωB97M-V": {"on_each_member's_sign": {"agree": 3, "disagree": 0}, "on_each_pair's_order": {"agree": 3, "disagree": 0}, "mean_difference": 0.0333, "mean_absolute_difference_as_percent_of_the_mean_size": 1.4, "mean_absolute_difference_in_changes_between_members_as_percent_of_their_mean_size": 28.0}, "CCSD(T) against ωB97M-V": {"on_each_member's_sign": {"agree": 3, "disagree": 0}, "on_each_pair's_order": {"agree": 3, "disagree": 0}, "mean_difference": 0.0733, "mean_absolute_difference_as_percent_of_the_mean_size": 1.5, "mean_absolute_difference_in_changes_between_members_as_percent_of_their_mean_size": 28.0}}}, {"quantity": "the threshold at 0 K of dissociative attachment, with the electron on what remains, in eV", "methods_and_checks": ["A threshold is the least energy that an electron has to bring for the parts at rest, with no barrier or resonance calculated, and a negative one means that the step gives out energy. Single points in PySCF, in a triple-zeta basis with diffuse functions (quadruple zeta for CCSD(T)), on ωB97X-D3(BJ) structures, with a shared spin–orbit shift and, unless the value is vertical, zero-point energy. A member may never have been made. Each ion has the lowest form that any start reached. Other isomers weren't searched for, and may lie lower. Thresholds of attachment aren't checked against measurements."], "members": [{"member": "e⁻ + Ir(OMe) → Ir⁻ + OCH3", "ωB97M-V": 1.39, "PBE0-D3(BJ)": 1.26, "r²SCAN-D4": 1.38, "B2GP-PLYP-D3(BJ)": 1.36, "CCSD(T)": 1.25}, {"member": "e⁻ + Ir(OMe)2 → Ir(OMe)⁻ + OCH3", "note": "The methods disagree on the spin of Ir(OMe)⁻: the quartet is lower in r²SCAN-D4 and B2GP-PLYP-D3(BJ), by up to 0.05 eV. The relaxed Ir(OMe)⁻ is taken as the doublet in every method. The quartet of Ir(OMe)2 lies too close to its doublet to be sure of its spin. Its own record has more doubts.", "ωB97M-V": 2.18, "PBE0-D3(BJ)": 2.19, "r²SCAN-D4": 2.33, "B2GP-PLYP-D3(BJ)": 2.46, "CCSD(T)": 2.29}, {"member": "e⁻ + Ir(OMe)3 → Ir(OMe)2⁻ + OCH3", "ωB97M-V": 0.91, "PBE0-D3(BJ)": 1.03, "r²SCAN-D4": 1.25, "B2GP-PLYP-D3(BJ)": 1.21, "CCSD(T)": 1.1}], "agreement": {"margin": 0.05, "all methods": {"on_each_member's_sign": {"agree": 3, "disagree": 0}, "on_each_pair's_order": {"agree": 3, "disagree": 0}}, "PBE0-D3(BJ) against ωB97M-V": {"on_each_member's_sign": {"agree": 3, "disagree": 0}, "on_each_pair's_order": {"agree": 3, "disagree": 0}, "mean_difference": 0.0, "mean_absolute_difference_as_percent_of_the_mean_size": 5.8, "mean_absolute_difference_in_changes_between_members_as_percent_of_their_mean_size": 19.7}, "r²SCAN-D4 against ωB97M-V": {"on_each_member's_sign": {"agree": 3, "disagree": 0}, "on_each_pair's_order": {"agree": 3, "disagree": 0}, "mean_difference": 0.16, "mean_absolute_difference_as_percent_of_the_mean_size": 11.2, "mean_absolute_difference_in_changes_between_members_as_percent_of_their_mean_size": 27.6}, "B2GP-PLYP-D3(BJ) against ωB97M-V": {"on_each_member's_sign": {"agree": 3, "disagree": 0}, "on_each_pair's_order": {"agree": 3, "disagree": 0}, "mean_difference": 0.183, "mean_absolute_difference_as_percent_of_the_mean_size": 13.6, "mean_absolute_difference_in_changes_between_members_as_percent_of_their_mean_size": 26.0}, "CCSD(T) against ωB97M-V": {"on_each_member's_sign": {"agree": 3, "disagree": 0}, "on_each_pair's_order": {"agree": 3, "disagree": 0}, "mean_difference": 0.0533, "mean_absolute_difference_as_percent_of_the_mean_size": 9.8, "mean_absolute_difference_in_changes_between_members_as_percent_of_their_mean_size": 26.0}}}]}